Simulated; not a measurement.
{"formula": "RbLaMnS3", "space_group": "Cmcm", "property": "refractive index and optical absorption", "method": {"name": "r²SCAN+rVV10 by independent particles, moved to HSE06's gap, without excitons, local fields, phonons or spin–orbit coupling", "program": "dft", "known_error": "We have no test on magnets, and in our tests on 54 other crystals with direct gaps over 1.2 eV, it missed the refractive index measured below the gap by 3% on average."}, "notes": ["In a magnet one shift for all transitions is crude, and those within an ion's own shell, which colour many such crystals, are missing. r²SCAN+rVV10 misplaces the f levels of La, so the transitions from or to them are unreliable.", "The onsets share the error of HSE06's gap. In our tests on eight chalcogenides of divalent manganese, HSE06 missed the measured gap by 0.3 eV on average, and was about 1 eV too narrow in the one oxide.", "The remaining notes are on the crystal's structure and ground state.", "Without a U, the gap in r²SCAN+rVV10 of a compound with moments on an open d shell can be several times too narrow.", "r²SCAN+rVV10 can choose the wrong magnetic order, or give one to a crystal that really has none."], "values": {"refractive_index_at_long_wavelengths": 2.12, "electronic_permittivity": 4.52, "refractive_index_at_589_nm": 2.22, "refractive_index_at_589_nm_by_polarisation": {"along a": 2.28, "along b": 2.08, "along c": 2.29}, "birefringence_at_long_wavelengths": 0.167, "birefringence_at_589_nm": 0.21, "abbe_number": 15, "onset_of_direct_absorption_at_1_per_μm_eV": 3.34, "onset_above_band_gap_eV": 0.31, "onset_of_direct_absorption_at_10_per_μm_eV": 3.75, "direct_absorption_at_589_nm_per_μm": 0, "efficiency_of_an_ideal_solar_cell_0.5_μm_thick_by_direct_absorption_percent": 1.9}, "structure": {"cell": {"a": 4.212, "b": 14.254, "c": 11.254}, "sites": [["Rb", "4c", 0, 0.2585, 0.25], ["La", "4a", 0, 0, 0], ["Mn", "4c", 0, 0.5368, 0.25], ["S", "4c", 0, 0.9455, 0.25], ["S", "8f", 0, 0.375, 0.5731]], "relaxed_in": "r²SCAN+rVV10", "starting_structure": "a calculated one from the Alexandria database"}, "ground_state": {"method": "r²SCAN+rVV10", "program": "dft", "energy_above_hull_meV_per_atom": 45, "magnetic_order": "antiferromagnetic"}, "notes_on_the_results": {"notes": ["Every transition is moved up by 1.05 eV, which makes the least direct gap 3.09 eV, as in HSE06. The band gap in HSE06 is 3.03 eV, and without phonons nothing is absorbed between the two.", "The transition across r²SCAN+rVV10's least direct gap is forbidden or nearly so: its Kane energy 2|p|²/m is under 0.01 eV. The first transition at that point whose mean Kane energy is 1 eV or more lies 2.20 eV higher.", "Some polarisation reaches 1 per μm at 3.32 eV, and at 3.45 eV all of them do, a spread of 0.13 eV. By axis, it is first reached at 3.32 eV along a, 3.45 eV along b and 3.33 eV along c.", "Up to 10 eV, the mean ε₂, smoothed by 0.1 eV, has peaks of 2.8 at 3.9 eV, 5.3 at 5.4 eV, 4.7 at 6.0 eV and 6.4 at 7.9 eV.", "Sunlight (AM1.5G) offers 1.7 mA/cm² above the band gap of 3.03 eV, of which a film 500 nm thick on a mirror, with no reflection at its front, absorbs 0.8 by direct transitions. With only the radiative loss of a perfect absorber with that gap, a film's efficiency would be 1.9%."]}, "run_times": {"this_property": ["HSE06 single point with band energies (24 atoms, 12 k-points, bands at 7 k-points, spin-polarised): 36 s on 32 vCPUs (Intel Xeon).", "r²SCAN+rVV10 single point with independent-particle optics (24 atoms, 60 k-points, 294 bands, k·p interpolation between the k-points, spin-polarised): 3.8 min on 16 vCPUs (Intel Xeon).", "r²SCAN+rVV10 single point with independent-particle optics (24 atoms, 60 k-points, 1 k-point for the optics, 112 empty bands, spin-polarised): 66 s on 16 vCPUs (Intel Xeon).", "Together these used 97 vCPU-minutes."]}}